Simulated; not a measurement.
{"formula": "YNiPdSn", "space_group": "F-43m", "property": "plasma frequency and Fermi velocity", "method": {"name": "r²SCAN", "program": "The DFT code and BoltzTraP2 26.3.1", "known_error": "In our tests on 28 metals, its plasma frequencies missed the measured ones by 13% in the median and were mostly too high, most of all in the magnets Fe and FeSn, at 1.7 and 2.6 times the measured."}, "notes": ["BoltzTraP2 interpolated the bands from 624 irreducible k-points. The sums over the Fermi surface are at 300 K, without spin–orbit coupling. The plasma frequency is Drude's, unscreened. All electrons are taken to have one mean free path λ, which isn't calculated. Correlations that make electrons heavier are left out."], "values": {"plasma_frequency_eV": 4.15, "rms_fermi_velocity_1e5_m_per_s": 4.62, "resistivity_times_mean_free_path_1e-16_ohm_m2": 13.9}, "structure": {"cell": {"a": 6.613}, "sites": [["Y", "4a", 0, 0, 0], ["Ni", "4c", 0.25, 0.25, 0.25], ["Pd", "4d", 0.75, 0.75, 0.75], ["Sn", "4b", 0.5, 0.5, 0.5]], "relaxed_in": "r²SCAN", "starting_structure": "a calculated one from the Open Quantum Materials Database"}, "ground_state": {"method": "r²SCAN", "program": "dft", "energy_above_hull_meV_per_atom": 110, "magnetic_order": "none"}, "notes_on_the_results": {"notes": ["On their own k-mesh, these sums have 0.56 states per eV and atom at the Fermi level."]}, "run_times": {"this_property": ["r²SCAN single point with band energies, 7 runs (4 atoms, 9×9×9 k-mesh): from 12 s (bands at 45 k-points) to 33 s (bands at 320 k-points) on 4 vCPUs (Intel Xeon), summing to 2.6 min.", "BoltzTraP2, band interpolation and Boltzmann transport, 4 runs (4 atoms, 4 bands): from 6 s (45 irreducible k-points) to 12 s (624 irreducible k-points) on 4 vCPUs (AMD EPYC), summing to 33 s.", "Together these used 13 vCPU-minutes."]}}